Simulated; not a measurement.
{"formula": "CsRbPtH2", "space_group": "R3m", "property": "self-trapping of a carrier as a small polaron", "of": {"carrier": "electron"}, "method": {"name": "r²SCAN+rVV10 supercell at one k-point, searched from several distortions in PBEsol, with the carrier's self-interaction avoided by taking its energy from an orbital of the distorted, neutral cell and its forces from a run with a twentieth of it", "program": "VASP 6.6.1, with our DFT code for the permittivities", "known_error": "In 34 cases in oxides and halides, of which only three were free holes, it agreed with measurement on whether a carrier traps itself."}, "notes": ["A starting distortion around a single atom was calculated for Rb, Pt and Cs, and for no other element.", "Only a few of the crystal's bonds and sites were distorted, so a trap elsewhere isn't ruled out.", "The values leave out spin–orbit coupling.", "The remaining notes are on the crystal's structure and ground state.", "The gap in r²SCAN+rVV10 is typically 20 to 30% too narrow, by our tests.", "With spin–orbit coupling a gap in r²SCAN+rVV10 is usually too narrow, so it needn't be nearer the real one than the gap without."], "structure": {"cell": {"a": 5.33, "c": 17.868}, "sites": [["Cs", "3a", 0, 0, 0], ["Rb", "3a", 0, 0, 0.4905], ["Pt", "3a", 0, 0, 0.7427], ["H", "3a", 0, 0, 0.6494], ["H", "3a", 0, 0, 0.8348]], "relaxed_in": "r²SCAN+rVV10", "starting_structure": "a calculated one from the Open Quantum Materials Database"}, "values": {"trapping_energy_eV": 0.0}, "ground_state": {"method": "r²SCAN+rVV10", "program": "our DFT code", "energy_above_hull_meV_per_atom": 24, "magnetic_order": "none"}, "notes_on_the_results": {"notes": ["The supercell has 50 atoms, and its images lie 10.7 Å apart. In that cell, at one mean-value k-point, away from Γ, VASP relaxed three starting distortions with PBEsol, in which none bound the electron, and then the likeliest of them with r²SCAN+rVV10. In r²SCAN+rVV10, at that k-point, the undistorted cell's lowest empty orbital is 43% on Rb, 39% on Pt and 18% on Cs, counting only what lies within spheres about the atoms, which would miss much of it if it is s-like.", "No self-trapped electron was found. From the likeliest starting structure it spread too far to count as localised in both functionals, even when the forces that it exerts on the atoms were artificially increased. So the trapping energy is given as 0. A large polaron, wider than the cell, isn't ruled out."]}, "run_times": {"this_property": ["Our DFT code, r²SCAN single point, 2 runs (5 atoms): 4 s (108 k-points) and 7 s (245 k-points) on 4 vCPUs (AMD EPYC).", "Our DFT code, r²SCAN single point with band energies, 3 runs (5 atoms, 108 k-points): from 7 s (bands at 34 k-points) to 8 s (bands at 38 k-points) on 4 vCPUs (AMD EPYC), summing to 23 s.", "Our DFT code, r²SCAN DFPT Γ-point phonons, permittivity and Born charges with their ground state (5 atoms, 100 k-points, further k-points of its own for the field's response): 19 s on 4 vCPUs (AMD EPYC)."]}}